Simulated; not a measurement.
{"material": "amorphous SiO₂/largely crystalline HfO₂ with an oxide layer of 75% Ta and 25% Pr", "family": "dipole layers between amorphous silica and largely crystalline hafnia", "design": {"dopant": "Pr", "codopant": "Ta", "share": 75}, "added_cations_1e14_per_cm2": {"Pr": 1.81, "Ta": 5.44}, "method": "Learned potentials made this structure. NEP89 quenched the two films, and PET-MAD relaxed them, and then, with every mass set to 25 u, melted the middle of the stack at 5000 K, held it at 3200 K for 4.5 ps, cooled it to 1400 K in 9 ps and then to 100 K, and relaxed it. r²SCAN in our DFT code at 500 eV (PAW, Γ point, dipole correction) then relaxed it for up to 12 steps, towards 0.12 eV/Å. Atoms tagged 0 stayed where the potentials put them, and those tagged 2 moved as one body. The undoped stacks' and crystalline oxides' values were calculated beforehand in our DFT code, with the same PAW files. A threshold shift is the vacuum step of a blank, which is the same stack with a layer of HfO₂, less this stack's. The learned potential is poor for open 4f shells, so it melted La in place of Pr, and only the DFT relaxation tells the two apart. There Pr is trivalent, with its 4f electrons held in the core, so their levels are left out of the gap.", "check_against_measurements": "This method missed its check: for six elements, differences between mean shifts were 0.32 V off, where 0.25 was allowed and predicting no change gives 0.44. That supports a large change's direction, and not its size. The other quantities are unchecked. No measured shift was compared for Pr.", "limits": "There is no silicon channel, gate metal or fixed charge, and the layer was put at the interface by hand. The potentials have no explicit long-range electrostatics. PET-MAD's energies favour large dipoles more than r²SCAN's do, so it probably exaggerates differences between layers. The slab's free faces can set its gap. The melt's height is fixed by an assumed volume for each oxide, which the added thickness mostly repeats.", "note": "This is one small glass. Its step scatters from glass to glass by 0.6 to 1.2 V, depending on the layer, so only the mean of many is a prediction. A state's shares are as our DFT code divides it among the atoms, and another division would give other shares.", "caution": "Some of these results are doubtful; see the notes after them.", "zero_of_the_shifts": "The blank only adds HfO₂ to HfO₂, which should shift nothing, yet its vacuum step lies 0.26 ± 0.05 V from that of the stack with no layer, for an unknown cause. So the zero of these shifts is unsure by about that much, and those from the blank were mostly more negative than the measured ones. This layer's mean shift is negative from the blank and positive from the stack with no layer, so the calculation doesn't show which way it moves a threshold.", "threshold_shift_of_all_cells_V": {"mean": -0.26, "standard_error": 0.074, "cells": 127, "mean_from_the_stack_with_no_layer": 0.009}, "r2SCAN": {"vacuum_step_hafnia_less_silica_eV": -0.956, "slab_gap_eV": 3.634, "highest_filled_state_shares": {"O": 0.94, "Si": 0.0, "Hf": 0.06, "Ta": 0.0, "Pr": 0.0}, "lowest_empty_state_shares": {"O": 0.37, "Si": 0.01, "Hf": 0.06, "Ta": 0.55, "Pr": 0.01}, "threshold_shift_V": -0.629, "largest_force_left_eV_per_angstrom": 0.098, "dopants": {"Pr": {"effective_coordination_number": 5.9, "oxygen_bond_angstrom": 2.413, "share_of_its_oxygens_on_Si": 0.23, "share_of_its_oxygens_on_Hf": 0.54}, "Ta": {"effective_coordination_number": 4.75, "oxygen_bond_angstrom": 1.922, "share_of_its_oxygens_on_Si": 0.24, "share_of_its_oxygens_on_Hf": 0.52}}, "Si_O_Si_bridges": 44, "oxygens_on_one_Si": 8, "O_O_bonds": 0}, "structure_from_the_learned_potentials": {"cell_angstrom": [10.5, 10.5, 30.0], "elements": "O O Si O O O O Si O O O Si O O O Si O Si Si O O O O O O O Si O Si Si O O O Si O O Si O Si O Si O O O O Si O O Si O Si O O O O Si O O Si O O Si Si O O Si Si O Si Si O O O Hf O Hf O Hf Hf Hf Hf Hf O O O O O Hf O O O O O O O Hf O Hf O Hf O Hf O O Hf O Hf O Hf O O O Hf O O O O Hf O O O O O Hf O Hf Hf O O O Hf O Hf O O O O Hf O Hf O O O O O O O Ta O O Ta O O O O Ta O O O Ta O O O O Pr O Pr O Ta Ta", "tags": "01110110011110011111010011011001010100000110011000001100011110110000110111122212122222121112121122212221112212111122212212121121121111112222212111111111111111111111111111", "positions_angstrom": [[8.967, 6.445, 8.472], [2.712, 9.529, 9.948], [10.499, 3.859, 11.543], [5.624, 6.693, 15.337], [9.405, 0.626, 8.358], [6.017, 9.771, 14.232], [7.23, 3.629, 12.527], [9.169, 3.607, 6.603], [5.308, 5.463, 5.644], [4.845, 2.927, 11.49], [6.008, 8.298, 11.835], [7.595, 8.738, 11.628], [5.004, 6.934, 9.869], [7.286, 8.563, 8.236], [1.901, 3.538, 7.885], [1.895, 10.331, 11.096], [8.232, 10.047, 10.75], [1.984, 4.328, 9.3], [9.566, 10.232, 9.744], [1.894, 9.397, 12.406], [4.008, 9.13, 7.724], [3.574, 4.734, 9.496], [6.119, 5.39, 8.077], [0.86, 5.498, 9.145], [3.75, 6.949, 20.62], [7.353, 1.149, 13.244], [3.455, 10.267, 8.72], [0.825, 1.978, 14.428], [2.581, 8.084, 13.093], [6.698, 5.622, 6.525], [3.082, 10.198, 5.563], [0.386, 0.201, 10.598], [2.336, 0.606, 7.896], [5.768, 0.617, 13.313], [7.866, 4.524, 6.178], [9.575, 2.619, 12.088], [9.377, 0.523, 6.731], [7.292, 7.122, 6.169], [1.704, 3.716, 6.282], [3.676, 7.601, 5.429], [1.979, 0.696, 6.301], [3.489, 8.545, 14.338], [3.564, 7.293, 12.064], [3.804, 6.419, 7.609], [4.608, 0.813, 9.243], [0.736, 5.694, 14.077], [5.399, 0.38, 11.731], [8.884, 2.026, 6.279], [8.414, 7.812, 9.146], [9.402, 3.874, 8.188], [4.685, 5.792, 8.8], [0.396, 0.261, 6.154], [1.335, 3.501, 10.602], [0.696, 4.613, 12.834], [2.661, 4.949, 5.719], [9.754, 5.168, 9.093], [0.123, 4.007, 5.921], [9.485, 4.784, 10.659], [5.672, 4.032, 12.503], [5.529, 5.54, 11.94], [7.937, 0.675, 16.159], [7.172, 8.71, 6.602], [8.27, 2.527, 13.109], [2.863, 1.177, 11.328], [8.358, 9.813, 6.233], [4.127, 9.036, 6.108], [3.829, 6.07, 6.026], [2.122, 2.226, 5.725], [5.053, 7.034, 11.477], [4.46, 1.386, 10.878], [5.762, 9.239, 5.936], [9.768, 8.727, 9.178], [6.318, 2.829, 16.846], [6.176, 0.753, 17.264], [0.944, 0.168, 16.549], [3.859, 9.358, 23.036], [0.357, 5.477, 24.516], [2.106, 1.522, 24.14], [0.117, 2.991, 19.195], [7.354, 4.114, 23.046], [3.953, 8.33, 19.123], [2.107, 6.774, 24.144], [9.097, 5.524, 22.565], [7.359, 7.922, 24.571], [9.095, 0.274, 22.553], [0.357, 7.92, 24.567], [7.511, 6.993, 20.671], [0.356, 4.111, 23.042], [7.348, 9.821, 20.897], [0.367, 6.824, 20.236], [6.317, 1.68, 19.118], [5.61, 8.244, 22.756], [1.864, 1.811, 18.78], [2.106, 5.523, 22.561], [7.301, 4.328, 20.794], [5.706, 4.632, 16.025], [7.354, 2.669, 24.569], [7.356, 9.36, 23.036], [9.103, 2.998, 22.753], [7.314, 8.42, 19.25], [9.106, 8.244, 22.752], [0.356, 9.359, 23.038], [7.351, 0.227, 24.511], [0.399, 1.628, 20.716], [9.155, 5.785, 20.41], [0.349, 4.343, 20.885], [9.102, 1.523, 24.139], [5.605, 2.997, 22.755], [2.17, 5.621, 20.423], [5.608, 5.526, 22.563], [5.617, 9.786, 18.894], [2.705, 2.536, 16.283], [7.318, 3.47, 18.77], [8.779, 2.074, 19.514], [3.858, 0.224, 24.509], [2.108, 2.994, 22.75], [0.357, 2.667, 24.562], [9.236, 0.37, 20.482], [5.604, 0.274, 22.551], [3.857, 7.919, 24.567], [8.702, 8.039, 15.783], [2.107, 8.244, 22.752], [5.663, 7.26, 18.981], [5.608, 6.773, 24.149], [3.842, 4.486, 20.894], [2.147, 0.557, 20.467], [5.605, 1.52, 24.139], [3.892, 9.573, 20.888], [10.197, 2.541, 17.193], [0.349, 0.226, 24.509], [5.394, 0.537, 20.526], [4.291, 0.415, 16.766], [5.539, 5.706, 20.402], [9.14, 4.531, 18.808], [3.919, 5.071, 16.756], [3.809, 1.628, 20.61], [7.354, 5.477, 24.527], [9.106, 6.774, 24.148], [3.854, 2.666, 24.569], [3.857, 4.111, 23.043], [2.104, 0.272, 22.556], [5.808, 4.706, 18.694], [3.857, 5.476, 24.518], [7.612, 5.166, 16.501], [1.775, 5.079, 15.194], [8.174, 8.805, 13.117], [0.394, 9.621, 20.809], [8.003, 9.588, 14.921], [9.787, 5.809, 14.762], [3.908, 8.217, 17.039], [9.982, 1.555, 15.593], [2.439, 9.826, 18.775], [1.364, 7.09, 13.533], [8.802, 2.769, 14.604], [1.691, 4.403, 18.621], [9.039, 6.358, 16.492], [5.153, 4.103, 14.074], [8.707, 7.136, 18.321], [0.41, 6.44, 17.031], [2.487, 0.968, 17.203], [2.477, 6.811, 18.507], [6.534, 9.175, 16.536], [9.65, 10.367, 14.613], [8.015, 7.483, 10.666], [0.401, 8.476, 18.516], [4.625, 1.46, 13.994], [2.814, 2.86, 14.028], [8.927, 9.719, 18.852], [4.971, 8.381, 15.588], [2.154, 5.453, 17.162]]}, "structure_after_r2SCAN": {"cell_angstrom": [10.5, 10.5, 30.0], "elements": "O O Si O O O O Si O O O Si O O O Si O Si Si O O O O O O O Si O Si Si O O O Si O O Si O Si O Si O O O O Si O O Si O Si O O O O Si O O Si O O Si Si O O Si Si O Si Si O O O Hf O Hf O Hf Hf Hf Hf Hf O O O O O Hf O O O O O O O Hf O Hf O Hf O Hf O O Hf O Hf O Hf O O O Hf O O O O Hf O O O O O Hf O Hf Hf O O O Hf O Hf O O O O Hf O Hf O O O O O O O Ta O O Ta O O O O Ta O O O Ta O O O O Pr O Pr O Ta Ta", "tags": "01110110011110011111010011011001010100000110011000001100011110110000110111122212122222121112121122212221112212111122212212121121121111112222212111111111111111111111111111", "positions_angstrom": [[8.967, 6.445, 8.472], [2.716, 9.542, 9.948], [10.539, 3.835, 11.457], [5.838, 6.716, 15.053], [9.405, 0.626, 8.358], [6.201, 9.82, 14.134], [7.292, 3.692, 12.438], [9.169, 3.607, 6.603], [5.308, 5.463, 5.644], [4.889, 2.915, 11.386], [6.012, 8.282, 11.814], [7.599, 8.69, 11.588], [4.998, 7.005, 9.79], [7.286, 8.563, 8.236], [1.901, 3.538, 7.885], [1.897, 10.343, 11.095], [8.228, 10.004, 10.722], [1.994, 4.34, 9.279], [9.574, 10.224, 9.737], [1.895, 9.378, 12.375], [4.008, 9.13, 7.724], [3.579, 4.748, 9.5], [6.119, 5.39, 8.077], [0.86, 5.498, 9.145], [3.998, 7.031, 20.338], [7.442, 1.177, 12.988], [3.455, 10.267, 8.72], [0.928, 1.874, 14.085], [2.616, 8.065, 13.011], [6.698, 5.622, 6.525], [3.082, 10.198, 5.563], [0.392, 0.203, 10.587], [2.336, 0.606, 7.896], [5.898, 0.636, 13.197], [7.866, 4.524, 6.178], [9.608, 2.586, 11.91], [9.377, 0.523, 6.731], [7.292, 7.122, 6.169], [1.704, 3.716, 6.282], [3.676, 7.601, 5.429], [1.979, 0.696, 6.301], [3.62, 8.543, 14.169], [3.552, 7.24, 11.962], [3.804, 6.419, 7.609], [4.608, 0.813, 9.243], [0.834, 5.641, 13.966], [5.432, 0.332, 11.65], [8.884, 2.026, 6.279], [8.414, 7.812, 9.146], [9.402, 3.874, 8.188], [4.685, 5.792, 8.8], [0.396, 0.261, 6.154], [1.358, 3.452, 10.526], [0.79, 4.583, 12.709], [2.661, 4.949, 5.719], [9.754, 5.168, 9.093], [0.123, 4.007, 5.921], [9.502, 4.802, 10.654], [5.726, 4.05, 12.355], [5.573, 5.531, 11.745], [8.128, 0.626, 15.92], [7.172, 8.71, 6.602], [8.328, 2.544, 12.945], [2.894, 1.178, 11.35], [8.358, 9.813, 6.233], [4.127, 9.036, 6.108], [3.829, 6.07, 6.026], [2.122, 2.226, 5.725], [5.056, 7.038, 11.396], [4.491, 1.362, 10.848], [5.762, 9.239, 5.936], [9.776, 8.718, 9.175], [6.419, 2.805, 16.454], [6.351, 0.781, 16.935], [1.135, 0.124, 16.276], [4.096, 9.452, 22.659], [0.595, 5.571, 24.139], [2.343, 1.615, 23.762], [0.387, 3.062, 18.829], [7.592, 4.208, 22.669], [4.175, 8.386, 18.846], [2.345, 6.868, 23.767], [9.334, 5.618, 22.187], [7.596, 8.016, 24.193], [9.332, 0.367, 22.176], [0.594, 8.013, 24.189], [7.72, 7.12, 20.384], [0.594, 4.205, 22.664], [7.584, 9.94, 20.53], [0.596, 6.922, 19.943], [6.591, 1.76, 18.741], [5.847, 8.337, 22.378], [2.113, 1.866, 18.407], [2.343, 5.617, 22.183], [7.594, 4.455, 20.338], [5.835, 4.652, 15.784], [7.592, 2.763, 24.191], [7.594, 9.454, 22.659], [9.341, 3.091, 22.375], [7.522, 8.516, 18.93], [9.343, 8.338, 22.375], [0.593, 9.453, 22.66], [7.588, 0.321, 24.133], [0.643, 1.718, 20.342], [9.361, 5.908, 20.025], [0.553, 4.428, 20.499], [9.34, 1.617, 23.761], [5.842, 3.091, 22.377], [2.385, 5.72, 20.09], [5.845, 5.62, 22.185], [5.807, 9.866, 18.583], [2.919, 2.489, 15.916], [7.566, 3.564, 18.299], [9.019, 2.246, 19.184], [4.096, 0.318, 24.132], [2.346, 3.088, 22.372], [0.594, 2.761, 24.184], [9.457, 0.487, 20.1], [5.841, 0.368, 22.173], [4.094, 8.012, 24.189], [8.882, 7.854, 15.687], [2.344, 8.338, 22.375], [5.891, 7.317, 18.663], [5.846, 6.867, 23.772], [4.068, 4.564, 20.525], [2.388, 0.64, 20.101], [5.842, 1.614, 23.762], [4.122, 9.684, 20.545], [10.421, 2.502, 16.864], [0.586, 0.32, 24.132], [5.632, 0.658, 20.165], [4.482, 0.314, 16.423], [5.768, 5.754, 20.032], [9.464, 4.703, 18.268], [4.124, 5.2, 16.534], [4.043, 1.726, 20.226], [7.591, 5.571, 24.149], [9.343, 6.868, 23.771], [4.091, 2.76, 24.191], [4.094, 4.204, 22.666], [2.341, 0.365, 22.179], [5.977, 4.707, 18.332], [4.094, 5.57, 24.141], [7.732, 5.065, 16.411], [1.958, 5.016, 14.979], [8.246, 8.666, 13.043], [0.61, 9.726, 20.424], [8.207, 9.414, 14.832], [9.9, 5.621, 14.691], [4.091, 8.153, 16.783], [10.143, 1.472, 15.313], [2.664, 9.872, 18.439], [1.399, 7.082, 13.477], [8.922, 2.724, 14.418], [1.931, 4.464, 18.285], [9.264, 6.176, 16.452], [5.134, 4.155, 13.879], [8.963, 7.178, 18.179], [0.667, 6.583, 16.746], [2.696, 0.94, 16.859], [2.669, 6.906, 18.284], [6.758, 9.098, 16.379], [9.838, 10.193, 14.468], [8.006, 7.432, 10.643], [0.617, 8.571, 18.205], [4.775, 1.511, 13.854], [2.918, 2.863, 13.704], [9.138, 9.823, 18.482], [5.158, 8.388, 15.359], [2.368, 5.574, 16.89]]}, "notes_on_the_results": {"known_limit": "Where our DFT code holds a lanthanide's 4f shell in the core, it uses pslibrary's PAW files with an added f projector. That projector was set by agreement with VASP, so a repeat in VASP isn't wholly independent. "}, "run_times": ["melt and quench of 2 cells with the learned potential PET-MAD, 64 runs (170 atoms): 3,091 to 5,997 s each on 4 vCPUs (AMD EPYC, Intel Xeon).", "r²SCAN relaxation in our DFT code, 128 runs (170 atoms): 136 to 836 s each on 16 vCPUs (AMD EPYC, Intel Xeon).", "HSE06 single point in our DFT code, 4 runs (170 atoms): 491 to 578 s each on 16 vCPUs (AMD EPYC)."]}